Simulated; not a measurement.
{"formula": "C22H28I2N4O2PtS2", "space_group": "P-1", "property": "band gap", "method": {"name": "HSE06, without phonons or spin–orbit coupling, but for the values that name the coupling", "program": "dft", "known_error": ""}, "notes": ["If this gap lies between the filled and the empty d levels of Pt, excitations within that shell can absorb light far below it.", "The change that spin–orbit coupling makes to the gap is from HSE06 made self-consistent with it.", "Coordinates of k are in the reciprocal axes of the conventional cell."], "values": {"band_gap_eV": 3.25, "gap_type": "direct", "valence_top_at": "zone-boundary point k = (0.5, 0, 0)", "conduction_bottom_at": "zone-boundary point k = (0.5, 0, 0)", "least_direct_gap_eV": 3.25, "band_gap_with_spin_orbit_eV": 2.98, "least_direct_gap_with_spin_orbit_eV": 2.98}, "structure": {"cell": {"a": 7.287, "b": 10.175, "c": 10.427, "alpha": 67.63, "beta": 74.28, "gamma": 70.28}, "sites": [["N", "2i", 0.0601, 0.1207, 0.2314], ["N", "2i", 0.2434, 0.9221, 0.3882], ["H", "2i", 0.0173, 0.4581, 0.35], ["H", "2i", -0.0064, 0.1494, 0.1471], ["H", "2i", 0.1666, 0.2817, 0.7536], ["H", "2i", 0.1911, 0.6686, 0.9226], ["H", "2i", 0.2395, 0.999, 0.4301], ["H", "2i", 0.2568, 0.6986, 0.4819], ["H", "2i", 0.2961, 0.4411, 0.4706], ["H", "2i", 0.349, 0.4205, 0.3025], ["H", "2i", 0.3628, 0.2183, 0.9393], ["H", "2i", 0.3729, 0.4126, 0.0223], ["H", "2i", 0.3659, 0.7898, 0.6353], ["H", "2i", 0.4299, 0.176, 0.4954], ["H", "2i", 0.4587, 0.74, 0.3502], ["H", "2i", 0.4895, 0.519, 0.6473], ["Pt", "1a", 0, 0, 0], ["C", "2i", 0.0455, 0.2269, 0.2883], ["C", "2i", 0.0674, 0.5117, 0.7323], ["C", "2i", 0.0707, 0.6222, 0.7796], ["C", "2i", 0.1532, 0.9732, 0.2783], ["C", "2i", 0.1703, 0.3671, 0.7903], ["C", "2i", 0.1814, 0.5859, 0.8848], ["C", "2i", 0.2801, 0.3312, 0.895], ["C", "2i", 0.286, 0.4409, 0.9414], ["C", "2i", 0.3573, 0.7702, 0.4396], ["C", "2i", 0.4149, 0.4066, 0.3906], ["C", "2i", 0.4697, 0.7526, 0.5504], ["O", "2i", 0.1244, 0.1971, 0.3897], ["S", "2i", 0.1548, 0.8586, 0.194], ["I", "2i", 0.348, 0.9496, 0.841]], "relaxed_in": "r²SCAN+rVV10", "starting_structure": "a measured one from the Crystallography Open Database"}, "ground_state": {"method": "r²SCAN+rVV10", "program": "dft", "energy_above_hull_meV_per_atom": 161, "band_gap_eV": 2.43, "band_gap_with_spin_orbit_eV": 2.18, "magnetic_order": "none"}, "notes_on_the_results": {"notes": ["The valence bands are as high at the zone-boundary point k = (0.5, 0, 0.5), to within 0.01 eV."]}, "run_times": {"this_property": ["HSE06 single point with band energies, 2 runs (61 atoms): 24 s (8 k-points, bands at 1 k-point) and 50 s (18 k-points, bands at 6 k-points) on 32 vCPUs (Intel Xeon).", "HSE06+SOC single point with band energies (61 atoms, 8 k-points, bands at 1 k-point): 1.8 min on 32 vCPUs (Intel Xeon).", "Together these used 97 vCPU-minutes."]}}